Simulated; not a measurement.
{"material": "amorphous SiO₂/largely crystalline HfO₂ with an oxide layer of Ac", "family": "dipole layers between amorphous silica and largely crystalline hafnia", "design": {"dopant": "Ac", "codopant": null, "share": 50}, "added_cations_1e14_per_cm2": {"Ac": 7.26}, "method": "Learned potentials made this structure. NEP89 quenched the two films, and PET-MAD relaxed them, and then, with every mass set to 25 u, melted the middle of the stack at 5000 K, held it at 3200 K for 4.5 ps, cooled it to 1400 K in 9 ps and then to 100 K, and relaxed it. r²SCAN at 500 eV (PAW, Γ point, dipole correction) then relaxed it for up to 12 steps, towards 0.12 eV/Å. Atoms tagged 0 stayed where the potentials put them, and those tagged 2 moved as one body. The undoped stacks' and crystalline oxides' values were calculated beforehand in the DFT code, with the same PAW files. A threshold shift is the vacuum step of a blank, which is the same stack with a layer of HfO₂, less this stack's.", "check_against_measurements": "This method missed its check: for six elements, differences between mean shifts were 0.32 V off, where 0.25 was allowed and predicting no change gives 0.44. That supports a large change's direction, and not its size. The other quantities are unchecked. No measured shift was compared for Ac.", "limits": "There is no silicon channel, gate metal or fixed charge, and the layer was put at the interface by hand. The potentials have no explicit long-range electrostatics. PET-MAD's energies favour large dipoles more than r²SCAN's do, so it probably exaggerates differences between layers. The slab's free faces can set its gap. The melt's height is fixed by an assumed volume for each oxide, which the added thickness mostly repeats.", "note": "This is one small glass. Its step scatters from glass to glass by 0.6 to 1.2 V, depending on the layer, so only the mean of many is a prediction. A state's shares are as the DFT code divides it among the atoms, and another division would give other shares.", "zero_of_the_shifts": "The blank only adds HfO₂ to HfO₂, which should shift nothing, yet its vacuum step lies 0.26 ± 0.05 V from that of the stack with no layer, for an unknown cause. So the zero of these shifts is unsure by about that much, and those from the blank were mostly more negative than the measured ones.", "threshold_shift_of_all_cells_V": {"mean": -0.705, "standard_error": 0.076, "cells": 128, "mean_from_the_stack_with_no_layer": -0.44}, "r2SCAN": {"vacuum_step_hafnia_less_silica_eV": 0.052, "slab_gap_eV": 3.938, "highest_filled_state_shares": {"O": 0.93, "Si": 0.0, "Hf": 0.04, "Ac": 0.02}, "lowest_empty_state_shares": {"O": 0.68, "Si": 0.28, "Hf": 0.01, "Ac": 0.04}, "threshold_shift_V": -1.829, "largest_force_left_eV_per_angstrom": 0.094, "dopants": {"Ac": {"effective_coordination_number": 6.09, "oxygen_bond_angstrom": 2.56, "share_of_its_oxygens_on_Si": 0.57, "share_of_its_oxygens_on_Hf": 0.55}}, "Si_O_Si_bridges": 37, "oxygens_on_one_Si": 21, "O_O_bonds": 0}, "structure_from_the_learned_potentials": {"cell_angstrom": [10.5, 10.5, 30.0], "elements": "O O Si O Si Si Si O O O O Si O O O O O O O Si O Si O Si O Si Si O O Si O Si O O O O O Si O O Si O Si Si O O Si O O O O Si Si O O O Si O Si O O O O O O O O Si O Si Si O O O O O Hf O O Hf Hf Hf O O Hf O O O O O Hf O O Hf Hf Hf Hf O O O O O Hf O Hf O O O Hf O O O O O O O Hf Hf Hf Hf Hf O Hf Hf O O O O O O Hf O O Hf O O O Hf O O Hf O O O Ac Ac O O O O O O O O O Ac O Ac O O Ac Ac Ac Ac", "tags": "10101110010010010110101010010010010000111011101000000100111001110110001011212111111121122221121212111121122121122222111111212111111121111221111111111111111111111111", "positions_angstrom": [[3.673, 1.159, 9.799], [4.858, 1.587, 7.485], [5.372, 7.367, 9.166], [4.294, 5.002, 6.563], [1.121, 3.506, 11.486], [3.481, 1.492, 11.424], [1.338, 9.91, 12.428], [9.667, 4.363, 5.968], [8.791, 8.791, 8.111], [4.96, 1.365, 12.006], [9.619, 6.216, 7.631], [8.195, 3.984, 6.588], [5.072, 6.969, 10.745], [8.882, 0.385, 5.016], [7.023, 5.058, 6.232], [10.489, 2.415, 10.988], [2.601, 3.229, 5.752], [2.956, 3.608, 16.506], [7.022, 2.864, 10.321], [2.325, 1.642, 5.852], [0.479, 10.336, 11.103], [7.65, 1.052, 5.862], [2.695, 0.37, 12.333], [9.894, 7.629, 8.367], [5.903, 9.185, 12.175], [5.708, 5.776, 6.82], [1.197, 8.036, 6.092], [10.078, 6.524, 12.358], [0.794, 8.129, 7.689], [0.125, 5.529, 6.537], [6.134, 8.743, 9.218], [8.999, 10.402, 8.117], [2.305, 1.253, 7.456], [5.849, 6.715, 13.202], [0.942, 1.291, 5.11], [7.701, 0.554, 7.414], [5.988, 5.991, 8.408], [3.509, 1.893, 8.362], [8.638, 0.866, 12.113], [7.69, 7.364, 11.392], [4.509, 6.686, 14.198], [0.524, 9.231, 5.239], [6.163, 7.621, 11.913], [7.232, 0.288, 16.636], [0.982, 3.92, 13.034], [8.339, 3.732, 8.185], [8.856, 4.775, 16.005], [3.242, 3.494, 8.372], [4.696, 9.592, 6.928], [5.389, 7.23, 6.158], [7.774, 2.646, 5.809], [4.857, 0.524, 6.227], [4.173, 8.086, 6.836], [8.578, 5.14, 10.473], [3.883, 7.493, 8.33], [3.593, 0.827, 5.244], [7.93, 3.936, 9.706], [1.846, 8.398, 12.315], [9.103, 6.591, 11.136], [1.544, 5.079, 7.197], [6.196, 0.616, 5.329], [1.148, 4.744, 10.489], [3.328, 5.842, 13.368], [9.985, 7.354, 9.951], [0.556, 6.672, 5.471], [9.058, 0.573, 9.583], [9.019, 6.272, 15.398], [10.387, 0.167, 5.596], [2.803, 8.039, 5.975], [2.924, 4.26, 6.967], [9.8, 0.939, 11.027], [10.269, 0.291, 7.207], [7.062, 2.53, 20.319], [8.464, 1.036, 22.113], [6.086, 4.47, 23.16], [0.345, 7.891, 20.604], [1.811, 6.216, 24.137], [5.064, 6.221, 21.465], [5.178, 1.864, 17.953], [1.505, 6.277, 20.288], [2.563, 3.916, 14.451], [1.932, 1.736, 16.822], [5.93, 9.863, 16.952], [8.456, 8.066, 22.236], [9.496, 0.968, 23.915], [7.527, 9.732, 20.515], [2.624, 9.636, 22.239], [6.084, 0.969, 23.167], [8.282, 2.717, 24.261], [3.14, 7.968, 24.098], [6.974, 6.222, 22.542], [7.96, 0.863, 17.98], [4.123, 1.037, 20.077], [1.811, 9.713, 24.14], [4.046, 7.984, 22.278], [6.974, 2.719, 22.542], [1.386, 2.822, 20.493], [8.28, 6.212, 24.257], [7.64, 6.496, 20.496], [1.647, 2.963, 18.491], [0.119, 0.884, 16.753], [1.464, 2.238, 14.951], [9.498, 4.468, 23.902], [2.415, 10.075, 18.6], [8.551, 1.017, 19.976], [3.136, 0.966, 24.088], [0.059, 2.71, 23.198], [3.496, 4.16, 20.343], [6.974, 9.72, 22.545], [8.385, 4.415, 22.149], [2.624, 6.164, 22.27], [8.279, 9.714, 24.268], [0.058, 6.215, 23.201], [0.058, 9.714, 23.21], [6.083, 7.97, 23.169], [0.771, 4.463, 24.974], [4.044, 4.475, 22.332], [4.098, 0.902, 22.252], [4.358, 10.494, 18.227], [4.555, 6.279, 19.372], [5.08, 2.889, 19.668], [3.491, 0.53, 16.452], [9.496, 7.968, 23.91], [8.79, 8.172, 20.178], [3.138, 4.47, 24.086], [3.099, 7.822, 20.396], [5.286, 7.751, 18.409], [10.152, 4.116, 16.758], [2.741, 5.98, 18.582], [5.542, 4.643, 18.712], [9.894, 9.598, 17.397], [5.052, 9.677, 21.73], [0.77, 0.968, 24.984], [1.564, 9.623, 20.329], [10.03, 10.003, 19.476], [6.805, 1.277, 15.428], [0.669, 4.61, 20.977], [1.81, 2.715, 24.135], [0.77, 7.962, 24.982], [0.228, 5.849, 18.739], [1.476, 4.883, 17.369], [4.243, 2.88, 14.298], [1.321, 0.912, 20.978], [5.041, 2.724, 21.791], [0.482, 7.38, 14.514], [6.876, 7.397, 16.64], [2.627, 2.757, 22.287], [8.571, 8.125, 18.198], [9.884, 2.442, 19.945], [5.065, 5.88, 15.493], [7.703, 5.004, 17.174], [4.163, 8.228, 14.532], [1.683, 5.554, 15.507], [8.258, 3.65, 15.002], [2.653, 2.857, 11.444], [2.409, 6.521, 11.126], [0.496, 10.11, 13.764], [5.726, 3.554, 16.084], [0.579, 8.401, 16.596], [8.372, 9.782, 15.97], [6.505, 0.34, 10.488], [4.678, 0.109, 14.254], [8.794, 4.572, 19.495], [9.609, 1.617, 14.545]]}, "structure_after_r2SCAN": {"cell_angstrom": [10.5, 10.5, 30.0], "elements": "O O Si O Si Si Si O O O O Si O O O O O O O Si O Si O Si O Si Si O O Si O Si O O O O O Si O O Si O Si Si O O Si O O O O Si Si O O O Si O Si O O O O O O O O Si O Si Si O O O O O Hf O O Hf Hf Hf O O Hf O O O O O Hf O O Hf Hf Hf Hf O O O O O Hf O Hf O O O Hf O O O O O O O Hf Hf Hf Hf Hf O Hf Hf O O O O O O Hf O O Hf O O O Hf O O Hf O O O Ac Ac O O O O O O O O O Ac O Ac O O Ac Ac Ac Ac", "tags": "10101110010010010110101010010010010000111011101000000100111001110110001011212111111121122221121212111121122121122222111111212111111121111221111111111111111111111111", "positions_angstrom": [[3.682, 1.067, 9.744], [4.858, 1.587, 7.485], [5.323, 7.32, 9.209], [4.294, 5.002, 6.563], [0.932, 3.284, 11.414], [3.352, 1.306, 11.376], [1.212, 9.683, 12.395], [9.667, 4.363, 5.968], [8.791, 8.791, 8.111], [4.792, 1.253, 12.035], [9.619, 6.216, 7.631], [8.195, 3.984, 6.588], [5.005, 6.87, 10.754], [8.882, 0.385, 5.016], [7.023, 5.058, 6.232], [10.265, 2.137, 11.432], [2.601, 3.229, 5.752], [2.647, 3.424, 16.528], [6.978, 2.766, 10.265], [2.325, 1.642, 5.852], [0.329, 10.063, 11.061], [7.65, 1.052, 5.862], [2.565, 0.141, 12.223], [9.894, 7.629, 8.367], [5.723, 9.052, 12.252], [5.708, 5.776, 6.82], [1.197, 8.036, 6.092], [10.012, 6.361, 12.272], [0.794, 8.129, 7.689], [0.125, 5.529, 6.537], [6.124, 8.671, 9.236], [8.999, 10.402, 8.117], [2.305, 1.253, 7.456], [5.734, 6.54, 13.218], [0.942, 1.291, 5.11], [7.701, 0.554, 7.414], [5.988, 5.991, 8.408], [3.509, 1.893, 8.362], [8.421, 0.44, 12.089], [7.598, 7.352, 11.472], [4.398, 6.478, 14.224], [0.524, 9.231, 5.239], [6.03, 7.503, 11.963], [6.893, -0.029, 16.73], [1.109, 4.077, 12.806], [8.339, 3.732, 8.185], [8.591, 4.514, 16.002], [3.242, 3.494, 8.372], [4.696, 9.592, 6.928], [5.389, 7.23, 6.158], [7.774, 2.646, 5.809], [4.857, 0.524, 6.227], [4.173, 8.086, 6.836], [8.377, 5.15, 10.439], [3.883, 7.493, 8.33], [3.593, 0.827, 5.244], [7.85, 3.887, 9.692], [1.742, 8.179, 12.365], [8.966, 6.548, 11.116], [1.544, 5.079, 7.197], [6.196, 0.616, 5.329], [0.773, 4.353, 10.253], [3.186, 5.678, 13.448], [9.884, 7.312, 9.944], [0.556, 6.672, 5.471], [9.03, 0.574, 9.573], [8.799, 5.994, 15.372], [10.387, 0.167, 5.596], [2.803, 8.039, 5.975], [2.924, 4.26, 6.967], [9.652, 0.666, 11.105], [10.269, 0.291, 7.207], [6.79, 2.147, 20.391], [8.198, 0.659, 22.177], [5.808, 4.093, 23.215], [0.056, 7.543, 20.737], [1.534, 5.839, 24.192], [4.794, 5.842, 21.544], [4.839, 1.611, 17.982], [1.21, 5.925, 20.358], [2.348, 3.818, 14.485], [1.526, 1.613, 16.707], [5.568, 9.58, 17.071], [8.181, 7.701, 22.301], [9.219, 0.59, 23.97], [7.259, 9.355, 20.591], [2.339, 9.257, 22.306], [5.807, 0.592, 23.223], [8.005, 2.34, 24.317], [2.863, 7.591, 24.154], [6.696, 5.845, 22.597], [7.66, 0.512, 18.067], [3.813, 0.701, 20.121], [1.534, 9.336, 24.196], [3.773, 7.611, 22.341], [6.697, 2.342, 22.598], [1.114, 2.466, 20.492], [8.003, 5.835, 24.312], [7.397, 6.122, 20.581], [1.319, 2.665, 18.484], [-0.207, 0.614, 16.709], [1.03, 2.238, 14.865], [9.221, 4.091, 23.957], [2.158, 9.574, 18.712], [8.281, 0.648, 20.062], [2.859, 0.588, 24.143], [-0.218, 2.333, 23.254], [3.214, 3.775, 20.398], [6.697, 9.342, 22.6], [8.105, 4.027, 22.214], [2.338, 5.777, 22.341], [8.002, 9.336, 24.323], [-0.219, 5.838, 23.256], [-0.219, 9.336, 23.265], [5.806, 7.592, 23.224], [0.494, 4.086, 25.03], [3.757, 4.099, 22.392], [3.803, 0.538, 22.296], [3.953, 10.268, 18.21], [4.279, 5.904, 19.448], [4.814, 2.539, 19.735], [3.042, 0.34, 16.486], [9.219, 7.591, 23.966], [8.524, 7.798, 20.227], [2.861, 4.092, 24.142], [2.837, 7.413, 20.487], [5.088, 7.259, 18.443], [9.86, 3.858, 16.816], [2.454, 5.626, 18.662], [5.342, 4.275, 18.851], [9.576, 9.346, 17.476], [4.764, 9.311, 21.799], [0.494, 0.591, 25.039], [1.272, 9.256, 20.413], [9.764, 9.67, 19.556], [6.489, 0.974, 15.52], [0.396, 4.236, 21.016], [1.533, 2.338, 24.19], [0.492, 7.585, 25.037], [-0.086, 5.589, 18.828], [1.165, 4.668, 17.408], [3.918, 2.639, 14.339], [1.07, 0.563, 21.032], [4.761, 2.35, 21.865], [0.252, 7.233, 14.552], [6.614, 7.133, 16.612], [2.341, 2.393, 22.346], [8.297, 7.84, 18.26], [9.611, 2.068, 19.996], [4.895, 5.581, 15.48], [7.415, 4.741, 17.15], [4.13, 8.008, 14.664], [1.392, 5.394, 15.571], [8.002, 3.376, 15.006], [2.415, 2.586, 11.272], [2.022, 6.128, 11.287], [0.371, 9.954, 13.721], [5.476, 3.289, 16.16], [0.271, 8.179, 16.673], [8.031, 9.476, 16.034], [6.41, 0.233, 10.557], [4.399, -0.086, 14.271], [8.477, 4.2, 19.484], [9.216, 1.3, 14.535]]}, "run_times": ["melt and quench of 2 cells with the learned potential PET-MAD, 64 runs (164 atoms): 2,915 to 5,634 s each on 4 vCPUs (AMD EPYC, Intel Xeon).", "r²SCAN relaxation, 128 runs (164 atoms): 361 to 2,056 s each on 16 vCPUs (AMD EPYC, Intel Xeon).", "HSE06 single point, 4 runs (164 atoms): 862 to 1,192 s each on 16 vCPUs (AMD EPYC)."]}